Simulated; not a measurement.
{"step": "CHC(CF3)O* → CC(CF3)O* + H*", "face": "Rh(211)", "about": "Part of a network of reactions for the thermal atomic layer deposition of Rh on itself. The slab was cut from the crystal at rev-vdW-DF2's lattice (a = 3.811 Å), and is 8.4 Å thick, with its lowest 50% of atoms held. It has (111) terraces three atoms wide, between (100) steps. In rev-vdW-DF2's tests of this slab with Cl, CO and an adatom, a finer k-mesh than the energies' moved an energy of adsorption by up to 0.02 eV (1.3%), a wider cell (where the site was the same) by 0.006 eV (0.4%), and more held layers by 0.03 eV (1.7%), where the percentages are of those energies' mean size. The clean slab has no moment in rev-vdW-DF2, but r²SCAN+rVV10 has a magnetic state that is 2 meV an atom lower, which isn't used.", "method": "Plane-wave PAW DFT in our DFT code. rev-vdW-DF2 made the structures and vibrations, from starts that learned potentials proposed, and r²SCAN+rVV10, optB88-vdW and RPBE are single points on those structures. optB88-vdW is close kin to rev-vdW-DF2, so their agreement shows little, and RPBE has no dispersion, so it binds large fragments too weakly. A star marks what is adsorbed. Each fragment is alone in its cell on a clean face, where a film that grows is crowded and rough. Energies are electronic, with no zero-point energy unless they say so. The slab is Rh72, with its lowest 36 atoms held, in a cell of 1.07 nm² by 25 Å, with a dipole correction. Its k-mesh is 2×2 shifted for structures and 3×3 for energies, which are extrapolated from a Gaussian smearing of 0.2 eV. Each energy had a search for lower electronic states. rev-vdW-DF2's also tested for a magnet, and the other methods have spin only where it found one. Wavenumbers are with the slab held still, so by the reduced mass the stretch of a bond to one of its atoms is too low, by up to about half where that atom is much the lighter. Reactants and products are each at their lowest found, and apart, from runs that aren't among those timed here. Atoms count as bonded within 1.22 times the sum of their covalent radii plus 0.1 Å, and hollows of different stacking aren't told apart.", "search": "The learned potential PET-MAD began 18 scans and 40 guesses with the bonds half made, and refined the lowest, which it also tried at 24 other places. Another learned potential climbed from 32 copies of the lowest tops. DFT tried 3 of the lowest paths, and a lower one may exist. Moves between sites and conformers are taken to be faster than the step. One calculator jumped between all these structures, which is the likely cause of any warning on its trajectory's energy.", "known_errors": ["Against 15 barriers of small molecules on Ru, Rh, Ir and NiAl, derived from measurements (three are those of functionals that match molecular beams, one of them RPBE), the mean absolute error was 0.41 eV (46% of the mean size) in rev-vdW-DF2, 0.50 (55%) in r²SCAN+rVV10, 0.35 (39%) in optB88-vdW and 0.16 (18%) in RPBE. On average rev-vdW-DF2 put the 7 from the gas 0.56 eV (77%) too low, the 5 splittings on the surface 0.29 eV (31%) too low and the 3 recombinations 0.28 eV (22%) too high. In rev-vdW-DF2, 29 differences between them of over 0.2 eV (0.87 on average) were 58% off, and 86% had the right sign. So rev-vdW-DF2 missed our pass mark (0.2 eV and 25%, with differences under 50% off and 85% right in sign). RPBE met it. Trends between faces are barely tested. No measured case had a halogen, a precursor or a large ligand, or was on Mo or a silicide.", "A random 162 steps were searched again on PET-MAD alone, about three times as hard and from another seed. In rev-vdW-DF2 its top was over 0.1 eV lower (about 14% of a typical barrier) in 24, and that much higher in 11. Only 10 of the lower ones were converged saddles that lead to the products, and those were at most 0.5 eV lower.", "As a test of the program alone, VASP made r²SCAN+rVV10 single points on the same structures for 1099 steps of smaller fragments without spin. Its barriers differed from our DFT code's by a mean 0.004 eV (0.6% of their mean size), and by at most 0.03."], "outcome": "The top is a saddle that was converged on DFT's forces, with a negative curvature along its mode. DFT relaxations from its two sides gave the structures before and after it. Those could stop at 0.05 eV/Å, so either may be a shelf and no true minimum.", "top_above_the_reactants_eV": {"rev-vdW-DF2": 0.09, "r²SCAN+rVV10": -0.01, "optB88-vdW": 0.19, "RPBE": 0.36, "range": "0.37 eV, 228% of their mean size (0.20 eV without RPBE)"}, "reaction_energy_eV": {"rev-vdW-DF2": -0.62, "r²SCAN+rVV10": -0.77, "optB88-vdW": -0.54, "RPBE": -0.38, "range": "0.39 eV, 68% of their mean size (0.23 eV without RPBE)", "signs": "agree"}, "rates": {"about": "By transition-state theory, at kT/h over the highest in free energy of the top and the two sides, with no tunnelling, diffusion or count of equivalent paths. Where two fragments meet, a constant is per site, and is to be multiplied by both coverages. The adsorbate's atoms vibrate harmonically on a rigid slab, with imaginary modes and those under 50 cm⁻¹ raised to that, which understates the entropy of what is loosely bound.", "°C": [200, 300, 400], "forward": {"rev-vdW-DF2_zero_point_change_to_the_top_eV": -0.15, "rev-vdW-DF2_prefactor_over_the_top_at_300_°C_per_s": "4.6e+12", "log10_rate_constant_per_s": {"rev-vdW-DF2": [13.0, 13.1, 13.1], "r²SCAN+rVV10": [13.0, 13.1, 13.1], "optB88-vdW": [12.1, 12.3, 12.4], "RPBE": [10.3, 10.8, 11.1], "range": [2.7, 2.3, 2.0], "range_without_RPBE": [0.9, 0.8, 0.7]}}, "backward": {"rev-vdW-DF2_zero_point_change_to_the_top_eV": -0.02, "rev-vdW-DF2_prefactor_over_the_top_at_300_°C_per_s": "6.5e+12", "log10_rate_constant_per_s": {"rev-vdW-DF2": [5.1, 6.5, 7.6], "r²SCAN+rVV10": [3.5, 5.3, 6.5], "optB88-vdW": [5.1, 6.5, 7.5], "RPBE": [5.1, 6.4, 7.4], "range": [1.6, 1.2, 1.1], "range_without_RPBE": [1.6, 1.2, 1.1]}}}, "in_rev-vdW-DF2": {"apart": {"CHC(CF3)O*": "C to 2 Rh; C to 1 Rh; O to 1 Rh", "CC(CF3)O*": "C to 3 Rh; C to 1 Rh; O to 2 Rh", "H*": "H to 2 Rh"}, "along_the_path": {"before": {"eV_against_the_top_on_the_structures_mesh": -0.09, "parting_C1–H2_Å": 1.2, "bonded": "C to 3 Rh; H to 1 Rh; C to 1 Rh; O to 2 Rh"}, "top": {"eV_against_the_top_on_the_structures_mesh": 0.0, "parting_C1–H2_Å": 1.49, "bonded": "C to 3 Rh; H to 1 Rh; C to 1 Rh; O to 2 Rh"}, "after": {"eV_against_the_top_on_the_structures_mesh": -0.67, "parting_C1–H2_Å": 3.24, "bonded": "C to 3 Rh; H to 3 Rh; C to 1 Rh; O to 2 Rh"}}, "at_the_top": {"bonds_to_the_slab_Å": {"C1–Rh(s)": [2.02, 2.04, 2.04], "H2–Rh(s)": [1.64], "C3–Rh(s)": [2.15], "O4–Rh(s)": [2.08, 2.22]}, "own_bonds_Å": {"C1–C3": 1.47, "C3–O4": 1.35, "C3–C5": 1.53, "C5–F6": 1.36, "C5–F7": 1.35, "C5–F8": 1.35}, "bader_charge_e": -0.8, "bader_charges_e": {"C1": -0.31, "H2": 0.03, "C3": 0.56, "O4": -0.95, "C5": 1.76, "F6": -0.61, "F7": -0.65, "F8": -0.63}, "work_function_eV": {"clean": 5.15, "with_it": 5.46}, "d_band_centre_of_the_bonded_atoms_when_clean_eV": -1.76, "largest_move_of_a_slab_atom_Å": 0.17, "wavenumbers_cm-1": "692i 43 57 77 161 192 228 246 351 413 434 465 508 518 607 647 679 791 1047 1075 1105 1176 1226 1865", "structure_Å": "C1 0.00 0.00 0.17; H2 0.95 0.86 0.93; C3 -0.96 -0.41 1.20; O4 -1.09 -1.71 1.56; C5 -1.28 0.54 2.37; F6 -0.24 0.55 3.24; F7 -1.48 1.81 1.96; F8 -2.38 0.14 3.04; Rh(s) -1.21 0.57 -1.38; Rh(s) 0.88 -1.17 -1.23; Rh(s) 1.26 1.43 -0.56; Rh(s) -2.64 -1.14 0.08; Rh(s) -0.50 -3.02 0.05"}}, "run_times": ["a search for a fragment's poses with the learned potential PET-MAD (80 atoms): 574 s on 16 vCPUs (AMD EPYC).", "a search for a step's saddles with the learned potential PET-MAD (80 atoms): 691 s on 16 vCPUs (AMD EPYC).", "rev-vdW-DF2 search for a saddle and its ends in our DFT code, with the learned potential PET-MAD choosing the steps, 2 runs (80 atoms): 486 to 867 s each on 16 vCPUs (AMD EPYC, Intel Xeon).", "rev-vdW-DF2 relaxation of a slab in our DFT code (72 atoms): 34 s on 16 vCPUs (AMD EPYC).", "rev-vdW-DF2 single point on a slab in our DFT code, with a search for lower electronic states, 3 runs (72 to 80 atoms): 25 to 545 s each on 16 vCPUs (AMD EPYC).", "r²SCAN+rVV10 single point on a slab in our DFT code, with a search for lower electronic states, 2 runs (72 to 80 atoms): 122 to 319 s each on 16 vCPUs (AMD EPYC, Intel Xeon).", "optB88-vdW single point on a slab in our DFT code, with a search for lower electronic states, 2 runs (72 to 80 atoms): 38 to 68 s each on 16 vCPUs (AMD EPYC).", "RPBE single point on a slab in our DFT code, with a search for lower electronic states, 2 runs (72 to 80 atoms): 29 to 41 s each on 16 vCPUs (AMD EPYC).", "searches for saddles and their ends with a learned potential, and not DFT (80 atoms): 27 s on one shared H100.", "rev-vdW-DF2 force constants of an adsorbate by finite differences in our DFT code, 2 runs (80 atoms): 603 to 736 s each on 16 vCPUs (Intel Xeon)."]}